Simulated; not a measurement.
{"formula": "K3Al4(PO4)2F9", "space_group": "P2_1/m", "property": "orbital make-up of the electronic states", "method": {"name": "r²SCAN, with Löwdin's projections of the states", "program": "our DFT code", "known_error": "In our tests on 61 crystals, our DFT code and VASP agreed within 0.05 eV on a centre and 1 point on a share nine times in ten, but another choice of orbitals often changes a share by 10 to 60% of itself, and typically moves a centre by 0.1 eV, or by 0.3 for an early metal's d and 0.7 for a metal's p."}, "notes": ["Our DFT code projects the states on free atoms' orbitals, made orthogonal by Löwdin's method, and our own script averages over energy, so counts and shares are approximate.", "A shell's centre is the mean energy of the middle 80% of its filled states, over all its element's atoms, and its marks are the means around their 10% and 90% points. Its count includes its share of the bonds, so a formally empty shell has one too.", "What a shell has below the lowest energy that is counted, as in the 2s bands of N, O and F, is left out, so its count can be short.", "Energies are from the valence-band top, and states are counted down to −12 eV, or −17 for K 3p. A shell may have gaps between its marks, so its centre is a mean and needn't be a level. Weight in a distant band can pull a mark far out, and the centre too.", "The shares of the highest filled and the lowest empty state are means over any states that are degenerate with them. Those within 0.3 eV can differ, since a flatter band nearby can outweigh that state.", "The remaining notes are on the crystal's structure and ground state.", "The gap in r²SCAN is typically 20 to 30% too narrow, by our tests."], "caution": "Some of these results are doubtful; see the notes after them.", "values": {"filled_shells": {"K 3p": {"electrons_per_atom": 6.0, "centre_eV": -11.08, "lower_mark_eV": -11.2, "upper_mark_eV": -11.0}, "Al 3p": {"electrons_per_atom": 0.6, "centre_eV": -5.29, "lower_mark_eV": -7.5, "upper_mark_eV": -2.7}, "P 3p": {"electrons_per_atom": 1.1, "centre_eV": -5.0, "lower_mark_eV": -6.5, "upper_mark_eV": -2.5}, "O 2p": {"electrons_per_atom": 5.1, "centre_eV": -2.6, "lower_mark_eV": -6.5, "upper_mark_eV": -0.4}, "F 2p": {"electrons_per_atom": 5.7, "centre_eV": -3.77, "lower_mark_eV": -6.1, "upper_mark_eV": -2.0}}, "shares_within_0.3_eV_of_the_valence_band_top_percent": {"O 2p": 95, "F 2p": 3, "the rest": 1}, "shares_within_0.3_eV_of_the_conduction_band_bottom_percent": {"Al 3p": 1, "O 2p": 1, "F 2p": 1, "the rest": 97}, "shares_of_the_highest_filled_state_percent": {"O 2p": 96, "F 2p": 3, "Al 3p": 1, "the rest": 1}, "shares_of_the_lowest_empty_state_percent": {"the rest": 99}}, "structure": {"cell": {"a": 6.725, "b": 13.881, "c": 7.274, "beta": 105.89}, "sites": [["K", "2e", 0.0786, 0.25, 0.0429], ["K", "4f", 0.1866, 0.5102, 0.2912], ["Al", "2e", 0.0265, 0.25, 0.5523], ["Al", "2e", 0.5167, 0.25, 0.5395], ["Al", "4f", 0.3276, 0.6224, 0.8182], ["P", "4f", 0.3463, 0.1017, 0.7858], ["O", "4f", 0.1362, 0.154, 0.7245], ["O", "4f", 0.3146, 0.5018, 0.7095], ["O", "4f", 0.4215, 0.1038, 0.0043], ["O", "4f", 0.4978, 0.6505, 0.3024], ["F", "2e", 0.2355, 0.25, 0.4367], ["F", "2e", 0.6764, 0.25, 0.1088], ["F", "2e", 0.7956, 0.25, 0.6327], ["F", "4f", 0.0908, 0.6567, 0.6222], ["F", "4f", 0.1553, 0.592, 0.9551], ["F", "4f", 0.4722, 0.6614, 0.6461]], "relaxed_in": "r²SCAN", "starting_structure": "a measured one from the Crystallography Open Database"}, "ground_state": {"method": "r²SCAN", "program": "our DFT code", "energy_above_hull_meV_per_atom": 0, "magnetic_order": "none"}, "notes_on_the_results": {"notes": ["The highest energy at which K 3p holds most of the states is −10.96 eV, and the next band begins 2.10 eV above that.", "The rest of the states lies in shells that aren't named, such as most elements' outer s, or in no orbital, as between the atoms. At the conduction-band bottom it is so large that the named shells are a poor description. Most metals' empty p shells aren't projected on, so their neighbours' counts and shares take in part of that weight."]}, "run_times": {"this_property": ["Our DFT code, r²SCAN single point with density of states (52 atoms, 48 k-points, 288-point k-mesh for the density of states): 2.3 min on 16 vCPUs (AMD EPYC)."]}}